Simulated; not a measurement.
{"property": "binding of a point defect to a dislocation", "host": "CdTe", "host_structure": "zinc-blende", "dislocation": "30° Shockley partial", "burgers_vector": "1/6⟨112⟩, 2.68 Å long", "line": "⟨110⟩", "glide_plane": "{111}", "core": "Te core", "form": "another bonding, which relaxed from the start 'glide set, with its core atoms paired along the line'", "defect": "Mg in place of Cd", "series": ["Substitutes for Cd, and its vacancy, at the 30° Shockley partial (Te core) in CdTe, by defect", "Mg in place of Cd at the dislocations of CdTe, by dislocation"], "definition": "The defect's energy in the perfect crystal less that at its best place found at the core, each over the same cell without it, so that a positive value means attraction. The defect is defined by the atoms added and removed, and may take any shape. The main value has the Fermi level 57% of the way up each method's own gap, which is about as near to the middle as the clean cores stay neutral in HSE06, and on each side the charge that HSE06 makes stable there, among those found. The cores' own bands keep their filling.", "cell": "A periodic cell of 576 atoms, 18.5 Å long along the line, has two straight dislocations of opposite sign, joined by a ribbon of intrinsic stacking fault. Each lies 22 Å from the nearest other, and the cell was strained to cancel its mean stress, except along the line. The two cores are chemically unlike, and can carry opposite charges, which shifts each one's electrostatic potential. One dislocation takes the defect.", "method": "Plane-wave PAW DFT in our DFT code, at 0 K, with no vibrations or spin–orbit coupling. Every run has a cutoff of 330 eV (the middle of its fade, and below the program's default for many elements), with our DFT code's larger frozen core for Cd and Te, and Gaussian smearing of 0.01 eV. r²SCAN relaxed the structures, at its own lattice. The values in HSE06 and a dielectric-dependent r²SCAN hybrid (13.3% exact exchange, which is 1/ε∞ in r²SCAN) are single points on those. Each supercell's energy follows our DFT code's search for lower electronic states, magnetic ones included. The reference is a perfect supercell of 576 atoms with the same length along the line. Forces are under 0.02 eV/Å, at the k-point (¼, ¼, ¼). Charged cells have Kumagai and Oba's correction, with r²SCAN's static permittivity (a mean of 10.7), and the two cells are aligned by the potential at the atoms farthest from the cores. A charge counts only where our own test finds its carriers bound to the defect, and not spread through the cell or along a core. A carrier that only a hybrid's own relaxation would trap is missed.", "search": "At the core the learned potential PET-MAD made 62 relaxations, from unlike sites and from random leaps. At each charge of the main search another learned potential relaxed 42 starts. DFT relaxed 19 structures: the lowest of those and some sites picked for their strain or bonding, and at other charges its own lowest and some with a bond opened. The perfect crystal was searched likewise, with 4 in DFT.", "known_errors": "This kind of calculation missed its small check against measurements. In Si, r²SCAN binds neutral O 44% and neutral B 90% more strongly than measured, and neutral Au 53% more weakly, though measurements average over sites. A weaker check of sites, mostly against images of nitride alloys, passed with 9 of 10: in eight cases in GaN, AlN and diamond (four from one experiment) r²SCAN puts the solute on the observed side of the core, as its size alone would, and in GaN it picks the dislocation that gathers more Al, but not the one that gathers more Mg. Binding energies in other hosts, and the charge levels, are unchecked. In 15 repeats, a cell with 1.8 times the atoms changed r²SCAN's binding by 0.025 eV (3%) on average, and by up to 0.08 eV (20%) for a charged dopant in GaAs. In 5, a longer line changed it by 0.016 eV (1%) on average. In 29 random cases, two searches from different seeds, one twice as wide and neither with exchanges of atoms, gave main values within 0.05 eV in 25. For a vacancy and an interstitial in SiC they differed by 0.6 and 0.7 eV (19 and 66%). In 6 cases the energy at some charge differed by over 0.1 eV, so the other charges and the levels are less sure. On 67 bindings in 14 semiconductors, r²SCAN in VASP differed by 0.024 eV (2%) on average, and at most by 0.18 eV (43%), for Cu in InP. That leaves out five in which VASP ended in another spin state, and those in which it gave no value. In 58 tests of r²SCAN, PBEsol and RPBE on small cells, these settings gave forces within 0.5% of those at 600 eV with the default cores.", "doubts": ["Some of these results are doubtful; see the notes after them."], "charge": {"at_the_core": 0, "in_the_perfect_crystal": 0}, "binding_energy_eV": {"r²SCAN": 0.01, "HSE06": 0.01, "dielectric-dependent r²SCAN hybrid": 0.01}, "by_charge": {"+2": {"r²SCAN at the core": "4 Te at 2.72–2.83 Å, 0.0 μB, but not stable while the clean core is neutral, so the core itself may hold these carriers", "r²SCAN in the perfect crystal": "leaves holes in a band"}, "+1": {"r²SCAN at the core": "4 Te at 2.71–2.84 Å, 1.0 μB, but not stable while the clean core is neutral, so the core itself may hold these carriers", "r²SCAN in the perfect crystal": "not calculated"}, "0": {"r²SCAN at the core": "4 Te at 2.75–2.83 Å, 0.0 μB", "r²SCAN in the perfect crystal": "4 Te at 2.80 Å, 0.0 μB", "binding_eV": {"r²SCAN": 0.01, "HSE06": 0.01}}, "−2": {"r²SCAN at the core": "leaves electrons in a band", "r²SCAN in the perfect crystal": "leaves electrons in a band"}}, "charge_levels": {"about": "Transitions between the charges that count, in eV above the perfect crystal's valence edge, so with no shallow, hydrogen-like ones. HSE06 has only the charges that r²SCAN makes stable, or nearly so, in or near its gap, at the core or in the crystal. The core's are given only within the window in which the clean core stays neutral, as judged by the clean array's bands and by opening or forming a bond to trap two carriers, with like trials of one. Here it's narrowed by a deeper trap, which separate runs found by relaxing a guest's charged form without the guest.", "r²SCAN": {"crystal's_gap": 1.17, "in_the_perfect_crystal": "none found", "window": [0.55, 1.12], "at_the_core": "none found", "binding_eV_with_the_Fermi_level_at_the_window's_ends": [0.01, 0.01]}, "HSE06": {"crystal's_gap": 1.52, "in_the_perfect_crystal": "none found", "window": [0.86, 1.46], "at_the_core": "none found", "binding_eV_with_the_Fermi_level_at_the_window's_ends": [0.01, 0.01]}}, "by_place": {"about": "r²SCAN's binding at each unlike place that it relaxed, with the charge 0 there and in the perfect crystal.", "columns": ["x from the core's middle (Å)", "y", "the clean site's volume (% over the crystal's)", "nearest atoms", "binding (eV)"], "rows": [[-4.7, 0.6, -0.5, "4 Te at 2.75–2.83 Å", 0.01], [4.2, 0.6, -0.9, "4 Te at 2.75–2.82 Å", 0.01], [-2.2, -3.2, -0.9, "4 Te at 2.78–2.82 Å", 0.01], [1.8, -3.2, -0.9, "4 Te at 2.78–2.82 Å", 0.0], [12.6, -10.8, 0.0, "4 Te at 2.80 Å", 0.0, "between the dislocations"], [0.2, 0.4, -3.4, "4 Te at 2.75–2.91 Å", -0.01], [2.5, 4.2, 3.2, "4 Te at 2.80–2.86 Å", -0.01], [-0.7, 0.7, -3.4, "4 Te at 2.76–2.82 Å", -0.35]]}, "structures_in_r²SCAN": {"about": "Of the main states. Atoms are given in Å from the guest, with z along the line, and at the core y normal to {111}. The crystal's nearest neighbours are 2.84 Å apart. A Löwdin charge depends on its basis, and suits only a comparison of the two places.", "clean_core": {"period_ang": 9.27, "in_9.27_ang_of_line": {"rings_of_3_4_5_or_7_atoms": {"4": 1}, "atoms_without_their_four_usual_neighbours": {"Te bonded to 3 Cd": 2}}, "shortest_and_longest_bonds_ang": {"Cd–Te": [2.76, 2.94]}, "least_and_greatest_bond_angle_deg": [84, 134]}, "at_the_core": {"ang_from_the_core's_middle": 4.7, "side": "away from the extra half-plane (stretched)", "clean_site's_Voronoi_volume_percent_over_the_crystal's": -0.5, "clean_site's_neighbours": {"Te": 4}, "nearest_atoms": "4 Te at 2.75–2.83 Å", "ang_off_its_site": 0.02, "host_atoms_that_moved_over_0.3_bonds": 0, "Lowdin_charge_e": 1.36, "moment_added_to_the_cell_muB": 0.0, "atoms": ["Mg 0.00 0.00 0.00", "Te 2.57 -0.99 0.02", "Te -1.32 -0.97 2.28", "Te -1.33 -0.98 -2.28", "Te 0.36 2.78 0.38", "Cd -0.99 3.71 -1.94", "Cd -3.97 -0.04 -2.20", "Cd 2.53 -3.80 -0.25", "Cd 0.05 -0.11 4.61", "Cd -1.45 -3.81 2.19", "Cd 3.89 -0.23 2.52", "Cd 0.05 -0.11 -4.64", "Cd -3.97 -0.03 2.43", "Cd -0.97 3.71 2.70", "Cd -1.45 -3.81 -2.44", "Te -0.15 -4.80 -0.14", "Cd 3.13 3.64 0.58", "Te -3.71 2.80 -1.96", "Te 0.34 2.75 -4.25"]}, "in_the_perfect_crystal": {"nearest_atoms": "4 Te at 2.80 Å", "ang_off_its_site": 0.0, "host_atoms_that_moved_over_0.3_bonds": 0, "Lowdin_charge_e": 1.36, "moment_added_to_the_cell_muB": 0.0, "relaxation_volume_from_the_cell's_pressure_ang3": -3.0, "atoms": ["Mg 0.00 0.00 0.00", "Te 0.00 2.80 0.00", "Te -2.64 -0.93 0.00", "Te 1.32 -0.93 -2.29", "Te 1.32 -0.93 2.29", "Cd 4.00 0.00 -2.32", "Cd 1.34 -3.78 -2.32", "Cd 4.00 0.00 2.32", "Cd -1.33 3.78 -2.31", "Cd 2.67 3.78 0.00", "Cd 1.34 -3.78 2.32", "Cd -1.33 3.78 2.31", "Cd -2.68 -3.78 0.00", "Cd -4.01 0.00 -2.31", "Cd -4.01 0.00 2.31", "Cd 0.00 0.00 -4.63", "Cd 0.00 0.00 4.63"]}}, "notes_on_the_results": {"doubts": ["The defect is hardly bound or is repelled, so the value is only that of the best place tried, 5 Å from the core's middle, and would tend to zero farther out."]}, "run_times": ["r²SCAN relaxation of the host alone in the dipole's cell, with a search for lower electronic states, in our DFT code (576 atoms): 81 s on one H200.", "a search of a defect's sites and shapes, with the learned potential PET-MAD, 2 runs (576 atoms): 111 to 189 s each on 16 vCPUs (AMD EPYC, Intel Xeon).", "r²SCAN relaxation of the defect in the dipole's cell, with a search for lower electronic states, in our DFT code, 19 runs (576 atoms): 74 to 516 s each on one H100.", "relaxations with a learned potential, and not DFT, 7 runs (576 atoms): 3 to 7 s each on one shared H100.", "r²SCAN relaxation of the host after the guest has left, in the dipole's cell, with a search for lower electronic states, in our DFT code, 6 runs (576 atoms): 91 to 119 s each on one H100.", "HSE06 single point of the defect in the dipole's cell, with a search for lower electronic states, in our DFT code, 3 runs (576 atoms): 185 to 199 s each on one H100.", "HSE06 single point of the host alone in the dipole's cell, with a search for lower electronic states, in our DFT code (576 atoms): 143 s on one H200.", "r²SCAN relaxation of carriers that the clean core traps, in the dipole's cell, with a search for lower electronic states, in our DFT code, 7 runs (576 atoms): 87 to 180 s each on one H100.", "HSE06 single point of carriers that the clean core traps, in the dipole's cell, with a search for lower electronic states, in our DFT code, 3 runs (576 atoms): 159 to 165 s each on one H100.", "dielectric-dependent r²SCAN hybrid single point of the defect in the dipole's cell, with a search for lower electronic states, in our DFT code (576 atoms): 263 s on one H100.", "dielectric-dependent r²SCAN hybrid single point of the host alone in the dipole's cell, with a search for lower electronic states, in our DFT code (576 atoms): 204 s on one H200.", "r²SCAN relaxation of the host alone in the perfect supercell, with a search for lower electronic states, in our DFT code (576 atoms): 61 s on one H100.", "r²SCAN relaxation of the defect in the perfect supercell, with a search for lower electronic states, in our DFT code, 4 runs (576 atoms): 66 to 83 s each on one H200.", "HSE06 single point of the defect in the perfect supercell, with a search for lower electronic states, in our DFT code (576 atoms): 158 s on one H200.", "HSE06 single point of the host alone in the perfect supercell, with a search for lower electronic states, in our DFT code (576 atoms): 135 s on one H200.", "dielectric-dependent r²SCAN hybrid single point of the defect in the perfect supercell, with a search for lower electronic states, in our DFT code (576 atoms): 237 s on one H200.", "dielectric-dependent r²SCAN hybrid single point of the host alone in the perfect supercell, with a search for lower electronic states, in our DFT code (576 atoms): 201 s on one H200."]}